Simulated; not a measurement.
{"series": "Pb through openings in monolayer InSe", "what_changes": "the opening", "about": "These values are gathered from the members' own records, and the series may have further members that aren't given here. A pair of members is compared in the methods that have both. The methods disagree on it if two put it in opposite orders, each by more than any stated margin, and it's otherwise too close to tell if one is within that margin. Signs are counted likewise. A percentage is null where the mean size is within the margin. Agreement between methods doesn't show that they're right.", "quantities": [{"quantity": "the barrier for one neutral atom to pass through, from where it lands on the upper face (0 where it falls into the opening; a low one can hide a deep trap, as it leaves out the energy to get away), in eV", "methods_and_checks": ["Plane-wave PAW DFT in our DFT code, on a neutral, free-standing sheet. r²SCAN+rVV10 (in TaS₂ and NbS₂, rev-vdW-DF2) relaxed the minima and paths, which the learned potential PET-MAD-S 1.6 proposed, and the other functionals are single points at its structures. The barriers are unchecked, as we found no measured one for a metal's passage through a known opening. Against related measurements, mostly on supported sheets or bulk crystals, r²SCAN+rVV10 missed two of our marks. Taking a top under the free atom's energy plus 0.3 eV as passable, it gave 4 of 5 reported outcomes (3 of them inferred with DFT's help), but not the only one that was blocked, Au at bilayer silica. For K on graphene it gave a binding 46% (0.46 eV) stronger, and a height just over 7% lower, than those on graphite, against marks of 25% and 7%. It met our marks on 6 bond lengths in graphene's holes (1.2% off on average; 4 are EXAFS fits of N-doped carbon powders) and on adatoms' sites and magnetism (5 of 6 right, but not Co's site). The search can miss a lower path or minimum. A second one, with other random starts and twice the effort, moved 5 of 58 random cases' barriers by over 0.1 eV: one down by 0.4 eV (53%), and four up by 8 to 14%. Another learned potential led DFT to a barrier over 0.1 eV lower in 2 of 27 (by 4 to 5%), and to such a deeper minimum in 1 of 28 (by 7% of its binding). Cells about twice as large moved 10 barriers by 0.05 eV on average (1.5% of their mean, but 45% of the smallest), and their binding energies by up to 7%, though the cases that depend most on the k-mesh weren't among them. In 4 cases VASP, on the same structures, differed by up to 0.02 eV in the barrier (at most 8%) and up to 0.13 eV in the binding energy (29% of that one)."], "members": [{"member": "no defect", "r²SCAN+rVV10": 1.55, "HSE06+rVV10": 1.47, "rev-vdW-DF2": 1.6, "RPBE": 1.94}, {"member": "one Se vacancy in the upper face", "note": "In r²SCAN+rVV10 the cell's moment is 2 μB at the upper landing and 0 at the top, so the barrier assumes that the spin changes freely on the way.", "r²SCAN+rVV10": 1.76, "HSE06+rVV10": 1.6, "rev-vdW-DF2": 1.21, "RPBE": 1.48}], "agreement": {"margin": 0.1, "all methods": {"on_each_member's_sign": {"agree": 2, "disagree": 0}, "on_each_pair's_order": {"agree": 0, "disagree": 1}}, "HSE06+rVV10 against r²SCAN+rVV10": {"on_each_member's_sign": {"agree": 2, "disagree": 0}, "on_each_pair's_order": {"agree": 1, "disagree": 0}, "mean_difference": -0.12, "mean_absolute_difference_as_percent_of_the_mean_size": 7.3, "mean_absolute_difference_in_changes_between_members_as_percent_of_their_mean_size": 38.1}, "rev-vdW-DF2 against r²SCAN+rVV10": {"on_each_member's_sign": {"agree": 2, "disagree": 0}, "on_each_pair's_order": {"agree": 0, "disagree": 1}, "mean_difference": -0.25, "mean_absolute_difference_as_percent_of_the_mean_size": 18.1, "mean_absolute_difference_in_changes_between_members_as_percent_of_their_mean_size": 285.7}, "RPBE against r²SCAN+rVV10": {"on_each_member's_sign": {"agree": 2, "disagree": 0}, "on_each_pair's_order": {"agree": 0, "disagree": 1}, "mean_difference": 0.055, "mean_absolute_difference_as_percent_of_the_mean_size": 20.2, "mean_absolute_difference_in_changes_between_members_as_percent_of_their_mean_size": 319.0}}}, {"quantity": "the atom's binding energy in the deepest minimum that was found at the opening with the sheet's atoms in their places, from the free atom (positive where it binds), in eV", "methods_and_checks": ["Plane-wave PAW DFT in our DFT code, on a neutral, free-standing sheet. r²SCAN+rVV10 (in TaS₂ and NbS₂, rev-vdW-DF2) relaxed the minima and paths, which the learned potential PET-MAD-S 1.6 proposed, and the other functionals are single points at its structures. The barriers are unchecked, as we found no measured one for a metal's passage through a known opening. Against related measurements, mostly on supported sheets or bulk crystals, r²SCAN+rVV10 missed two of our marks. Taking a top under the free atom's energy plus 0.3 eV as passable, it gave 4 of 5 reported outcomes (3 of them inferred with DFT's help), but not the only one that was blocked, Au at bilayer silica. For K on graphene it gave a binding 46% (0.46 eV) stronger, and a height just over 7% lower, than those on graphite, against marks of 25% and 7%. It met our marks on 6 bond lengths in graphene's holes (1.2% off on average; 4 are EXAFS fits of N-doped carbon powders) and on adatoms' sites and magnetism (5 of 6 right, but not Co's site). The search can miss a lower path or minimum. A second one, with other random starts and twice the effort, moved 5 of 58 random cases' barriers by over 0.1 eV: one down by 0.4 eV (53%), and four up by 8 to 14%. Another learned potential led DFT to a barrier over 0.1 eV lower in 2 of 27 (by 4 to 5%), and to such a deeper minimum in 1 of 28 (by 7% of its binding). Cells about twice as large moved 10 barriers by 0.05 eV on average (1.5% of their mean, but 45% of the smallest), and their binding energies by up to 7%, though the cases that depend most on the k-mesh weren't among them. In 4 cases VASP, on the same structures, differed by up to 0.02 eV in the barrier (at most 8%) and up to 0.13 eV in the binding energy (29% of that one)."], "members": [{"member": "no defect", "r²SCAN+rVV10": 1.15, "HSE06+rVV10": 1.25, "rev-vdW-DF2": 1.46, "RPBE": 0.85}, {"member": "one Se vacancy in the upper face", "r²SCAN+rVV10": 2.5, "HSE06+rVV10": 2.59, "rev-vdW-DF2": 2.32, "RPBE": 1.64}], "agreement": {"margin": 0.1, "all methods": {"on_each_member's_sign": {"agree": 2, "disagree": 0}, "on_each_pair's_order": {"agree": 1, "disagree": 0}}, "HSE06+rVV10 against r²SCAN+rVV10": {"on_each_member's_sign": {"agree": 2, "disagree": 0}, "on_each_pair's_order": {"agree": 1, "disagree": 0}, "mean_difference": 0.095, "mean_absolute_difference_as_percent_of_the_mean_size": 5.2, "mean_absolute_difference_in_changes_between_members_as_percent_of_their_mean_size": 0.7}, "rev-vdW-DF2 against r²SCAN+rVV10": {"on_each_member's_sign": {"agree": 2, "disagree": 0}, "on_each_pair's_order": {"agree": 1, "disagree": 0}, "mean_difference": 0.065, "mean_absolute_difference_as_percent_of_the_mean_size": 13.4, "mean_absolute_difference_in_changes_between_members_as_percent_of_their_mean_size": 36.3}, "RPBE against r²SCAN+rVV10": {"on_each_member's_sign": {"agree": 2, "disagree": 0}, "on_each_pair's_order": {"agree": 1, "disagree": 0}, "mean_difference": -0.58, "mean_absolute_difference_as_percent_of_the_mean_size": 31.8, "mean_absolute_difference_in_changes_between_members_as_percent_of_their_mean_size": 41.5}}}]}